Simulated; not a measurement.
{"formula": "V5WSi2", "space_group": "P-4m2", "property": "relaxed structure and formation energy", "method": {"name": "r²SCAN", "program": "dft", "known_error": "On alloys and other crystals with few anions or none in our tests, it missed measured formation enthalpies by 0.05 eV per atom and volumes by 1.5% on average. Its competing phases and elements may have used any of our builds. Put on one zero, their energies agreed within 0.13 meV per atom in nine of ten, but about one magnetic run in fifty ended in another state."}, "notes": ["A learned potential took the relaxation's first steps, and DFT finished it. No distortion of lower symmetry was looked for, except any that an order of spins or orbitals brings, so the crystal may be unstable against one.", "The values with spin–orbit coupling rest on a further run, with no atom moved. All the others leave it out.", "The hull is built from a list of measured and predicted phases of these elements, in the same method. Most of those were relaxed by a learned potential and then loosely by DFT, which in a few left the potential's cell as it was.", "In our tests the cohesive energies of 22 transition metals missed by 0.4 eV per atom on average, and a compound carries its elements' errors in proportion.", "The states at the Fermi level are averaged over about 0.1 eV.", "A label such as V1 counts that element's sites, in the structure's order.", "The formation energy is relative to bcc V, bcc W and diamond Si.", "Our list of phases has no other structure of this formula, so none was compared.", "This is the lowest state found from eight collinear starts."], "structure": {"cell": {"a": 4.68, "c": 4.797}, "sites": [["V", "1a", 0, 0, 0], ["V", "4k", 0.2475, 0.5, 0.2528], ["W", "1d", 0, 0, 0.5], ["Si", "2g", 0, 0.5, 0.7572]], "relaxed_in": "r²SCAN", "before_relaxation": {"source": "a guess, made by putting other elements into another crystal's structure, and relaxing or resizing it with learned potentials", "space_group": "P-4m2", "cell": {"a": 4.69, "c": 4.79}, "sites": [["V", "1a", 0, 0, 0], ["V", "4k", 0.2492, 0.5, 0.2534], ["W", "1d", 0, 0, 0.5], ["Si", "2g", 0, 0.5, 0.7586]]}}, "values": {"formation_energy_eV_per_atom": -0.476, "energy_above_hull_meV_per_atom": 2, "cohesive_energy_eV_per_atom": 5.56, "band_gap_eV": 0.0, "states_at_fermi_level_per_eV_per_atom": 1.13, "unenhanced_sommerfeld_coefficient_mJ_per_K2_per_mol_of_atoms": 2.66, "density_g_per_cm3": 7.82, "volume_Å3_per_atom": 13.13, "magnetic_order": "none", "formation_energy_with_spin_orbit_eV_per_atom": -0.471, "band_gap_with_spin_orbit_eV": 0.0, "states_at_fermi_level_with_spin_orbit_per_eV_per_atom": 1.14, "dimensions_of_bonding": 3, "is_polar": false, "nearest_neighbours_Å": {"V–V": 2.32, "V–W": 2.4, "V–Si": 2.61}, "neighbours": {"V1": "2 W at 2.40 Å, 4 Si at 2.61 Å and 8 V at 2.88 Å", "V2": "8 V (2 at 2.32 to 2.36 and 6 at 2.88 to 2.95 Å), 4 Si (2 at 2.62, 1 at 2.64 and 1 at 2.68 Å) and 2 W at 2.87 Å", "W": "10 V (2 at 2.40 and 8 at 2.87 Å) and 4 Si at 2.65 Å", "Si": "10 V at 2.61 to 2.68 Å and 2 W at 2.65 Å [icosahedron]"}, "lowest_mixture_of_other_formulas": [{"formula": "V3Si", "space_group": "Pm-3n", "share_of_atoms": 0.518, "formation_energy_eV_per_atom": -0.509, "structure_is_from": "the Materials Project"}, {"formula": "V5Si3", "space_group": "I4/mcm", "share_of_atoms": 0.321, "formation_energy_eV_per_atom": -0.622, "structure_is_from": "the Materials Project"}, {"formula": "V2W7", "space_group": "P-3m1", "share_of_atoms": 0.161, "formation_energy_eV_per_atom": -0.087, "structure_is_by_analogy": true}], "energy_above_that_mixture_meV_per_atom": 2}, "notes_on_the_results": {"notes": ["The relaxed crystal is itself among the listed phases, one built by analogy with a form of V₅MoSi₂."]}, "run_times": {"relaxation_and_ground_state": ["The learned potential PET-OMat, first guess at the structure, which DFT may not use (8 atoms): 9 s on 4 vCPUs (AMD EPYC).", "r²SCAN single point, 14 runs: from 8 s (8 atoms, 288 k-points, light settings) to 79 s (8 atoms, 864 k-points, spin-polarised) on 4 vCPUs (AMD EPYC), summing to 7.1 min.", "r²SCAN relaxation (8 atoms, 360 k-points, 6 steps): 20 s on 4 vCPUs (AMD EPYC).", "r²SCAN single point with band energies (8 atoms, 400 k-points, bands at 207 k-points): 22 s on 4 vCPUs (AMD EPYC).", "r²SCAN single point with density of states (8 atoms, 216 k-points, 1,728-point k-mesh for the density of states): 15 s on 4 vCPUs (AMD EPYC).", "r²SCAN+SOC single point with density of states (8 atoms, 216 k-points, 1,728-point k-mesh for the density of states): 18 s on 16 vCPUs (AMD EPYC).", "Together these used 38 vCPU-minutes."]}}